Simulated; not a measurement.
{"material": "amorphous Al₆₇Sc₃₃ oxide", "family": "amorphous high-κ oxides", "design": {"base": "Al", "second": "Sc", "second_percent": 33, "third": null, "third_percent": 0, "fourth": null, "fourth_percent": 0, "nitrogen": 0}, "nominal_atomic_percent": {"Al": 26.8, "O": 60.0, "Sc": 13.2}, "method": "One cell of this glass, which learned potentials quenched from the melt and DFT then relaxed. One cell's values scatter about the glass's. Springs kept the hot anions from pairing. So fast a quench leaves more disorder than a real glass has, and the composition may really crystallise or unmix. VASP then calculated the cells in r²SCAN+rVV10 at one k-point, without spin. A cell counts as relaxed if no force is over 0.15 eV/Å. A learned potential proposes how the ions follow a strain or a field, and directions in which it slides are pinned. That can leave one cell's modulus a fifth too high. The moduli are Voigt's averages, an upper bound. Neighbours are counted within 1.32 times the cation's usual distance to its three nearest anions, and their means are over the cations. The mean bond length averages each kind of bond's median. The formation energy is from the elements' crystals and molecules, whose runs had their own cutoff and k-meshes, with no correction. The electrons' responses are plain r²SCAN's. The spectrum is of independent electrons on a finer mesh, with the empty bands raised by HSE06's shift. Tauc's line is fitted where α is 30,000 to 200,000 per cm, and no gap is given where it ends well below the cells' lowest transitions. The index is at 633 nm, from ε∞ in a finite field, with that spectrum's dispersion.", "check_against_measurements": {"summary": "Against measurements on dense films and bulk glasses of oxides and oxynitrides, this method's mean error, and its root-mean-square error in a change, were: density 1% low and 5% (45 cases); Young's modulus 18% low and 21% (29 cases); index 1% high and 3% (34 cases); dielectric constant κ 3% low and 37% (76 cases); Tauc gap 13% low and 23% (31 cases, and 1 with no value). Over amorphous materials of all sorts, they were 1% high and 2% for 50 bond lengths, and 1% high and 13% for 53 coordination numbers. No formation energy or thermal conductivity was compared.", "properties": {"density": {"bar": "met", "least_change_taken_as_resolved": "12%"}, "Young's modulus": {"bar": "missed, with an error in a change of 21% (23% among films), against a bar of 11% and 64% for predicting no change", "least_change_taken_as_resolved": "26%"}, "refractive index": {"bar": "missed, with an error in a change of 4.1% among films, against a bar of 3.5% and 19% for predicting no change", "least_change_taken_as_resolved": "7%"}, "dielectric constant κ": {"bar": "missed, with an error in a change of 37% (45% among films), against a bar of 15% and 90% for predicting no change", "least_change_taken_as_resolved": "57%"}, "Tauc gap": {"bar": "missed, with an error in a change of 23%, against a bar of 9% and 39% for predicting no change", "least_change_taken_as_resolved": "26%"}, "mean bond length": {"bar": "missed, with an error in a change of 2.7% among films, against a bar of 2% and 22% for predicting no change", "least_change_taken_as_resolved": "4%"}, "mean coordination number": {"bar": "missed, with an error in a change of 13% (15% among films), against a bar of 10% and 69% for predicting no change", "least_change_taken_as_resolved": "17%"}}}, "atoms_in_the_cell": {"Al": 27, "O": 60, "Sc": 13}, "density_g_per_cm3": 3.503, "youngs_modulus_gpa": 165.999, "mean_coordination": 5.25, "mean_bond_length_angstrom": 1.94, "formation_energy_ev_per_atom": -3.411, "static_dielectric_constant": 12.144, "refractive_index": 1.841, "tauc_gap_ev": 5.91, "bulk_modulus_gpa": 132.689, "shear_modulus_gpa": 64.266, "electronic_dielectric_constant": 3.316, "hse06_gap_between_levels_at_gamma_ev": 5.511, "failures": [], "structure_from_the_learned_potential": {"cubic_cell_side_angstrom": 10.252, "positions_angstrom": {"Al": [[4.418, 9.182, 2.742], [1.886, 3.101, 8.264], [8.484, 9.463, 9.166], [6.526, 7.027, 2.312], [3.441, 1.42, 4.555], [0.202, 5.803, 8.317], [2.991, 3.885, 1.229], [0.843, 1.007, 10.034], [5.712, 4.654, 1.243], [5.596, 7.676, 5.287], [8.31, 2.828, 2.708], [4.739, 2.596, 6.703], [7.353, 2.881, 5.585], [2.784, 7.163, 4.305], [2.348, 0.586, 7.288], [8.583, 0.01, 1.559], [5.855, 9.367, 0.19], [4.074, 4.526, 9.169], [0.924, 1.823, 2.467], [8.361, 7.152, 6.892], [8.648, 7.625, 3.735], [6.28, 0.219, 6.959], [0.409, 2.347, 5.161], [6.976, 4.298, 8.266], [0.286, 5.543, 5.426], [3.216, 10.072, 0.15], [0.813, 8.63, 8.529]], "O": [[2.686, 5.654, 3.355], [2.496, 0.917, 9.014], [1.802, 1.586, 4.065], [9.325, 9.303, 3.087], [4.255, 8.196, 4.159], [6.469, 6.156, 0.656], [5.691, 5.554, 2.878], [6.855, 7.776, 3.99], [7.882, 0.114, 7.71], [3.198, 8.779, 1.569], [7.115, 3.299, 3.932], [1.83, 0.741, 1.282], [7.99, 2.926, 8.84], [4.855, 0.651, 0.502], [9.23, 4.148, 2.0], [9.013, 2.827, 6.09], [1.67, 9.248, 7.065], [1.295, 4.629, 7.609], [10.142, 0.05, 8.832], [7.542, 0.975, 2.726], [4.129, 6.177, 8.501], [10.05, 0.505, 5.658], [9.651, 5.338, 9.775], [7.407, 5.961, 8.489], [9.677, 1.992, 3.599], [8.921, 8.282, 5.507], [0.398, 2.562, 9.206], [1.268, 6.73, 1.314], [4.424, 0.565, 3.387], [9.844, 6.33, 4.018], [1.561, 6.944, 8.534], [7.009, 8.382, 9.416], [5.674, 3.939, 9.512], [7.407, 0.302, 0.139], [0.806, 4.062, 4.736], [6.907, 3.091, 1.339], [9.73, 1.423, 1.113], [3.621, 3.73, 7.502], [1.659, 8.488, 3.751], [6.289, 3.703, 6.716], [5.51, 1.487, 7.949], [1.606, 6.788, 5.696], [1.718, 8.959, 10.008], [8.293, 7.011, 2.09], [6.79, 1.14, 5.494], [4.395, 8.687, 9.546], [4.215, 6.214, 5.51], [5.843, 8.645, 1.804], [9.485, 5.809, 6.794], [3.679, 1.029, 6.251], [4.49, 2.865, 4.824], [5.471, 8.944, 6.666], [2.795, 3.463, 9.788], [4.438, 3.4, 2.118], [9.345, 7.928, 8.29], [1.302, 2.015, 6.893], [9.276, 8.91, 0.54], [3.877, 5.35, 0.634], [6.699, 6.88, 6.431], [1.489, 3.444, 1.943]], "Sc": [[2.96, 7.207, 0.019], [8.461, 0.256, 4.518], [2.833, 5.848, 7.017], [0.625, 5.224, 2.629], [5.749, 2.033, 2.942], [9.269, 3.485, 0.125], [6.249, 1.913, 9.835], [0.998, 8.615, 1.777], [9.391, 1.599, 7.627], [8.279, 6.831, 0.073], [4.334, 4.774, 4.011], [0.616, 8.882, 5.372], [5.742, 7.401, 8.199]]}}, "structure_relaxed_by_dft": {"cubic_cell_side_angstrom": 10.252, "positions_angstrom": {"Al": [[4.419, 9.18, 2.745], [1.893, 3.094, 8.268], [8.486, 9.468, 9.159], [6.529, 7.03, 2.312], [3.441, 1.415, 4.555], [0.203, 5.804, 8.322], [2.993, 3.878, 1.231], [0.848, 1.001, 10.036], [5.702, 4.669, 1.235], [5.594, 7.679, 5.292], [8.305, 2.837, 2.704], [4.737, 2.593, 6.702], [7.353, 2.891, 5.583], [2.784, 7.155, 4.308], [2.346, 0.581, 7.285], [8.588, 0.013, 1.553], [5.863, 9.373, 0.193], [4.073, 4.524, 9.167], [0.922, 1.822, 2.467], [8.351, 7.139, 6.905], [8.643, 7.618, 3.742], [6.281, 0.222, 6.958], [0.41, 2.338, 5.163], [6.979, 4.302, 8.263], [0.285, 5.535, 5.428], [3.219, 10.079, 0.152], [0.807, 8.633, 8.527]], "O": [[2.683, 5.649, 3.354], [2.497, 0.908, 9.01], [1.799, 1.577, 4.063], [9.324, 9.301, 3.091], [4.252, 8.192, 4.16], [6.465, 6.172, 0.649], [5.685, 5.563, 2.871], [6.854, 7.768, 3.994], [7.884, 0.122, 7.707], [3.198, 8.777, 1.569], [7.11, 3.299, 3.927], [1.845, 0.75, 1.281], [7.998, 2.933, 8.842], [4.863, 0.655, 0.505], [9.234, 4.146, 2.003], [9.014, 2.824, 6.089], [1.658, 9.248, 7.059], [1.301, 4.628, 7.63], [10.141, 0.05, 8.834], [7.544, 0.975, 2.715], [4.118, 6.176, 8.505], [10.044, 0.503, 5.651], [9.654, 5.343, 9.784], [7.412, 5.968, 8.491], [9.671, 1.993, 3.595], [8.92, 8.269, 5.514], [0.407, 2.558, 9.213], [1.264, 6.732, 1.306], [4.426, 0.565, 3.384], [9.841, 6.321, 4.02], [1.556, 6.952, 8.532], [7.01, 8.392, 9.412], [5.68, 3.949, 9.511], [7.412, 0.307, 0.133], [0.813, 4.053, 4.752], [6.911, 3.094, 1.332], [9.743, 1.415, 1.116], [3.619, 3.724, 7.506], [1.656, 8.469, 3.742], [6.288, 3.701, 6.722], [5.516, 1.492, 7.95], [1.6, 6.782, 5.692], [1.715, 8.963, 10.008], [8.299, 7.015, 2.093], [6.788, 1.149, 5.494], [4.401, 8.69, 9.551], [4.207, 6.213, 5.51], [5.847, 8.652, 1.808], [9.491, 5.808, 6.8], [3.678, 1.026, 6.252], [4.483, 2.863, 4.827], [5.473, 8.948, 6.665], [2.802, 3.453, 9.791], [4.448, 3.4, 2.112], [9.34, 7.929, 8.294], [1.297, 2.01, 6.897], [9.273, 8.91, 0.536], [3.875, 5.346, 0.636], [6.689, 6.873, 6.437], [1.487, 3.444, 1.939]], "Sc": [[2.953, 7.209, 0.014], [8.459, 0.269, 4.508], [2.828, 5.842, 7.016], [0.626, 5.233, 2.624], [5.755, 2.025, 2.926], [9.284, 3.49, 0.127], [6.252, 1.922, 9.833], [0.991, 8.613, 1.777], [9.387, 1.606, 7.633], [8.285, 6.843, 0.074], [4.339, 4.773, 4.013], [0.608, 8.879, 5.359], [5.735, 7.399, 8.212]]}}, "run_times": ["melt and quench on the learned potential PET-MAD-S 1.6 (with VASP's single points, to correct its pressure), 6 runs (100 atoms): 3,730 to 7,306 s each on 4 vCPUs (AMD EPYC, Intel Xeon).", "r²SCAN+rVV10 relaxation in VASP, 6 runs (100 atoms): 215 to 425 s each on 16 vCPUs (AMD EPYC, Intel Xeon).", "r²SCAN response to a field in VASP, 4 runs (100 atoms): 687 to 731 s each on 16 vCPUs (Intel Xeon).", "r²SCAN+rVV10 force constants in VASP, 4 runs (100 atoms): 423 to 716 s each on 16 vCPUs (AMD EPYC, Intel Xeon).", "r²SCAN+rVV10 elastic constants in VASP, 6 runs (100 atoms): 694 to 1,224 s each on 16 vCPUs (AMD EPYC, Intel Xeon).", "HSE06 levels in VASP, 4 runs (100 atoms): 109 to 946 s each on 16 vCPUs (AMD EPYC, Intel Xeon).", "r²SCAN optical spectrum in VASP, 4 runs (100 atoms): 476 to 707 s each on 16 vCPUs (AMD EPYC, Intel Xeon)."]}